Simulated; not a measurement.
{"formula": "SrVO(PO4)", "space_group": "C2/c", "property": "magnetic ordering temperature, exchange couplings and magnons", "method": {"name": "r²SCAN+U (U = 1 eV on V) fit to collinear orders' energies, with a classical Monte Carlo", "program": "The DFT code and UppASD 6.0.2", "known_error": "On oxides and fluorides with a U it was mostly too low, and came within a quarter of the measured ordering temperature for 7 of 9 in our first test but only 1 of 11 in a second, where it gave 0.1 to 2 times the measured one, and it was far too high for a ferromagnetic iodide."}, "notes": ["These values belong to the calculated collinear order, which may well not be the real one, and another order would have others.", "The couplings are from the energies of collinear orders, with the relaxed crystal held. 16 runs were made, in cells of up to 32 atoms. The k-meshes have 48 to 100 points.", "The Curie–Weiss temperature is much rougher than an ordering temperature, and can have the wrong sign where couplings compete.", "A coupling's neighbours are the number of such pairs that an atom of its first site has, on average.", "With the same couplings, quantum spins S would have mean-field and Curie–Weiss temperatures (S + 1)/S times as large as these classical ones.", "With a U the couplings and magnons may still be too strong. Classical spins order too low, which can hide that in the temperature.", "The remaining notes are on the crystal's structure and ground state.", "In our tests on oxides, the gap in r²SCAN with a U missed measured ones by 0.5 eV on average, and was about as often too wide as too narrow.", "r²SCAN+U can choose the wrong magnetic order, or give one to a crystal that really has none."], "caution": "Some of these results are doubtful; see the notes after them.", "structure": {"cell": {"a": 6.713, "b": 8.987, "c": 7.021, "beta": 112.97}, "sites": [["Sr", "4e", 0, 0.3315, 0.25], ["V", "4a", 0, 0, 0], ["P", "4e", 0, 0.6834, 0.25], ["O", "4e", 0, 0.0635, 0.25], ["O", "8f", 0.0988, 0.2186, 0.6275], ["O", "8f", 0.1723, 0.4187, 0.9063]], "relaxed_in": "r²SCAN+U (U = 1 eV on V)", "starting_structure": "a calculated one from the Alexandria database"}, "values": {"curie_temperature_K": null, "mean_field_temperature_K": 424, "curie_weiss_temperature_K": 424, "model_keeps_the_order": true, "magnon_bandwidth_meV": 229, "mean_spins_with_what_they_induce_μB": {"V": 2.0}, "chief_couplings": [{"pair": "V–V", "distance_Å": 3.51, "neighbours": 2, "J_meV": 57.3}, {"pair": "V–V", "distance_Å": 7.02, "neighbours": 2, "J_meV": -2.5}]}, "ground_state": {"method": "r²SCAN+U", "program": "dft", "energy_above_hull_meV_per_atom": 31, "magnetic_order": "ferromagnetic", "kind_of_order_is_decided_in_this_method": false}, "notes_on_the_results": {"notes": ["They are fitted to E = −Σ J e·e over pairs of unit vectors, so a positive J favours parallel spins. There are 7 couplings, out to 7.0 Å, which take in those of longer bonds. Of the couplings, 5 are too small to tell from none, and taken as none. The fit misses the energies by 0.37 meV per spin, where those energies span 120 meV per spin.", "All of one atom's couplings add up to: V +110 meV.", "In the model this order is stable against every small turn, so no spiral, canting or other order lies lower.", "In a classical Monte Carlo (UppASD) it orders at 13 K, against 424 K in mean field. Its couplings of over a twentieth of the strongest join the spins only into chains. The Monte Carlo's figure then rests on what little holds the order together, and on the shape of the sample that was simulated, so it isn't given as a value. Whether and where the real crystal orders would also depend on quantum fluctuations and on the anisotropy, which is left out.", "The magnons are from linear spin-wave theory without anisotropy, and some spins twist almost freely, at least in one direction, so no stiffness is given for the long waves.", "The remaining notes are on the crystal's structure and ground state.", "The magnetic order is undecided, since the lowest states are too close to rank with confidence."]}, "run_times": {"this_property": ["r²SCAN+U single point, 16 runs (spin-polarised): from 12 s (16 atoms, 100 k-points) to 59 s (32 atoms, 60 k-points) on 16 vCPUs, summing to 7.0 min.", "UppASD, classical Heisenberg Monte Carlo temperature scan with the model's ground state and spin waves (2 spins and 4 couplings per cell, supercells of some thousands of spins): 22 s on 16 vCPUs (Intel Xeon).", "Together these used 2.0 vCPU-hours."]}}